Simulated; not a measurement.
{"formula": "La3Ta2As2N4", "space_group": "I4/mmm", "property": "relaxed structure and formation energy", "method": {"name": "r²SCAN", "program": "dft", "known_error": "On compounds other than oxides and halides in our tests, it missed measured formation enthalpies by 0.06 eV per atom and volumes by 1.6% on average. Its competing phases and elements may have used any of our builds. Put on one zero, their energies agreed within 0.13 meV per atom in nine of ten, but about one magnetic run in fifty ended in another state."}, "notes": ["A learned potential took the relaxation's first steps, and DFT finished it. No distortion of lower symmetry was looked for, except any that an order of spins or orbitals brings, so the crystal may be unstable against one.", "The values with spin–orbit coupling rest on a further run, with no atom moved. All the others leave it out.", "The hull is built from a list of measured and predicted phases of these elements, in the same method. Most of those were relaxed by a learned potential and then loosely by DFT, which in a few left the potential's cell as it was.", "In our tests the cohesive energies of 22 transition metals missed by 0.4 eV per atom on average, and a compound carries its elements' errors in proportion.", "The states at the Fermi level are averaged over about 0.1 eV.", "A label such as La1 counts that element's sites, in the structure's order.", "Our list of phases has no other structure of this formula, so none was compared."], "values": {"formation_energy_eV_per_atom": -1.512, "energy_above_hull_meV_per_atom": 95, "cohesive_energy_eV_per_atom": 6.29, "band_gap_eV": 0.0, "states_at_fermi_level_per_eV_per_atom": 0.13, "unenhanced_sommerfeld_coefficient_mJ_per_K2_per_mol_of_atoms": 0.31, "density_g_per_cm3": 8.34, "volume_Å3_per_atom": 17.82, "magnetic_order": "none", "formation_energy_with_spin_orbit_eV_per_atom": -1.512, "band_gap_with_spin_orbit_eV": 0.0, "states_at_fermi_level_with_spin_orbit_per_eV_per_atom": 0.14, "dimensions_of_bonding": 3, "is_polar": false, "nearest_neighbours_Å": {"Ta–N": 2.09, "Ta–As": 2.53, "La–N": 2.69}, "neighbours": {"La1": "8 N at 2.69 Å [LaN₈ cube]", "La2": "4 N at 2.84 Å and 5 As (4 at 3.05 and 1 at 3.23 Å)", "Ta": "4 N at 2.09 Å and 1 As at 2.53 Å [TaN₄As square pyramid]", "As": "1 Ta at 2.53 Å and 5 La (4 at 3.05 and 1 at 3.23 Å)", "N": "2 Ta at 2.09 Å (168° apart) and 4 La (2 at 2.69 and 2 at 2.84 Å)"}, "shortest_distances_of_other_pairs_Å": {"La–Ta": 3.41, "La–La": 3.64, "Ta–Ta": 3.84}, "lowest_mixture_of_other_formulas": [{"formula": "LaAs", "space_group": "Fm-3m", "share_of_atoms": 0.364, "formation_energy_eV_per_atom": -1.838, "structure_is_from": "the Materials Project"}, {"formula": "La3Ta2N6", "space_group": "I4/mmm", "share_of_atoms": 0.333, "formation_energy_eV_per_atom": -1.643, "structure_is_from": "the Materials Project"}, {"formula": "Ta3N5", "space_group": "Cmcm", "share_of_atoms": 0.242, "formation_energy_eV_per_atom": -1.274, "structure_is_from": "the Materials Project"}, {"formula": "TaN", "space_group": "P-62m", "share_of_atoms": 0.061, "formation_energy_eV_per_atom": -1.359, "structure_is_from": "the Materials Project"}], "energy_above_that_mixture_meV_per_atom": 95}, "structure": {"cell": {"a": 4.159, "c": 22.662}, "sites": [["La", "2a", 0, 0, 0], ["La", "4e", 0, 0, 0.1608], ["Ta", "4e", 0, 0, 0.4152], ["As", "4e", 0, 0, 0.3034], ["N", "8g", 0, 0.5, 0.0755]], "relaxed_in": "r²SCAN", "before_relaxation": {"source": "a calculated one from the Alexandria database", "space_group": "I4/mmm", "cell": {"a": 4.174, "c": 22.653}, "sites": [["La", "2a", 0, 0, 0], ["La", "4e", 0, 0, 0.16], ["Ta", "4e", 0, 0, 0.4152], ["As", "4e", 0, 0, 0.3024], ["N", "8g", 0, 0.5, 0.0755]]}}, "notes_on_the_results": {"notes": ["Through its 8 N, La1 shares faces with 2 La, edges with 4 La and 8 Ta, and corners with 8 La. Through its 5 As and 4 N, La2 shares faces with 5 La and 4 Ta, edges with 4 La, and corners with 8 La and 1 Ta. Through its 1 As and 4 N, Ta shares faces with 4 La, edges with 4 La, and corners with 1 La and 4 Ta (Ta–N–Ta 168°).", "The formation energy is relative to double hcp La, bcc Ta, black As (not its usual form) and N₂ molecules.", "No lower state came from starting with parallel spins."]}, "run_times": {"relaxation_and_ground_state": ["The learned potential PET-MAD, first guess at the structure, which DFT may not use (11 atoms): 12 s on 4 vCPUs (AMD EPYC).", "r²SCAN single point, 5 runs (11 atoms): from 9 s (243 k-points, light settings) to 19 s (576 k-points) on 4 vCPUs (AMD EPYC), summing to 70 s.", "r²SCAN relaxation (11 atoms, 243 k-points, 6 steps): 12 s on 16 vCPUs (AMD EPYC).", "r²SCAN single point with band energies (11 atoms, 256 k-points, bands at 106 k-points): 11 s on 16 vCPUs (AMD EPYC).", "r²SCAN single point with density of states (11 atoms, 147 k-points, 1,176-point k-mesh for the density of states): 9 s on 16 vCPUs (AMD EPYC).", "r²SCAN+SOC single point with density of states (11 atoms, 147 k-points, 1,176-point k-mesh for the density of states): 23 s on 16 vCPUs (AMD EPYC).", "Together these used 20 vCPU-minutes."]}}